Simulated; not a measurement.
{"reaction": "NbCl4(NHtBu) → NbCl4 + NHtBu", "what": "Loss of NHtBu from (tert-butylamido)tetrachloroniobium as a radical, in the gas", "ligands": {"NHtBu": "tert-butylamido"}, "about": "Each species is calculated as one uncharged molecule in vacuum, in its lowest form found, whatever its form in a real solid, liquid or vapour. Molecules are chosen to fill series, and some have never been made.", "series": ["Loss of X from NbCl4X as a radical, in the gas"], "method": {"program": "The DFT code, in Gaussian basis sets, with all electrons and scalar relativity (X2C).", "structures": "Shapes, conformers and spins were searched with the learned potential OrbMol-v2. The lowest few of each spin were then relaxed in PBE0-D3(BJ), which also gave the harmonic vibrations. That used x2c-TZVPPall on C and H, and the energies' basis on other atoms.", "energies": "Single points on those structures, each with a search for lower electronic states, in x2c-TZVPPall (quadruple zeta from K on) with added diffuse functions, and with no counterpoise correction. Open shells are unrestricted, and so is a singlet where that lowers it. Each species has the spin that is lowest in ωB97M-V, which is the main method. ωB97M(2) is a double hybrid. Its second-order term can fail badly for a partly filled d shell, above all in the first row.", "CCSD(T)": "On restricted Hartree–Fock orbitals, in x2c-TZVPPall, plus MP2's change on going to x2c-QZVPPall with added diffuse functions. Hf to Hg instead have cc-pwCVTZ-PP and cc-pwCVQZ-PP, with core potentials. The valence is correlated, with any shells just under it, and the rest is frozen. It isn't extrapolated to a complete basis.", "thermal_terms": "An ideal gas at 1 bar, of rigid rotors with PBE0-D3(BJ)'s unscaled harmonic vibrations. The entropy of modes under about 100 cm⁻¹ is damped by Grimme's formula. Only one conformer counts, so entropies and free energies of floppy molecules are rough. All the methods share these terms, and the spin–orbit shift.", "charges_and_bond_orders": "Intrinsic charges and spin populations come from the DFT code's own form of intrinsic atomic orbitals, and bond orders are Wiberg–Mayer indices in similar orbitals.", "spin_orbit_coupling": "Its shift is that of self-consistent two-component PBE0, in a triple-zeta basis with spin–orbit core potentials on heavy atoms. A light degenerate radical has its first-order lowering instead, and a free F, Cl or Br atom has its hydride's shift plus that lowering (an atom's from the DFT code's built-in PBE atom)."}, "check_against_measurements": "This reaction counts as unchecked, as the check had too few cases like it. On 30 measured transition metals' bond enthalpies (nearly all to F, Cl or methyl, and none of them to Zr or Hf), ωB97M-V is off by a mean of 18 kJ/mol (4.8%), and passes the marks that were set beforehand.", "check_of_the_search": "Of 139 random reactions that were searched again, with 2.5 times the effort and other random starts, 0 of 263 species and 2 of 32 saddles came out over 4 kJ/mol lower. The largest fall in a barrier was 41 kJ/mol (13%). The reaction enthalpies moved by a mean of 0.1 kJ/mol (0.04%). That leaves out 1 whose repeat hadn't ended.", "products_less_reactants": {"enthalpy_at_298_K_kJ_per_mol": {"ωB97M-V": 247.4, "PBE0-D3(BJ)": 251.9, "r²SCAN-D4": 256.5, "ωB97M(2)": 269.5, "CCSD(T)": 267.6}, "agreement": "The 5 values agree on its sign. They span 22 kJ/mol, or 9% of ωB97M-V's.", "its_parts_kJ_per_mol": {"ωB97M-V electronic energy": 257.8, "spin–orbit shift": -0.2, "PBE0-D3(BJ) zero-point energy": -11.1, "heating to 298 K": 1.0}, "PBE0-D3(BJ)_entropy_at_298_K_J_per_mol_K": 194, "ωB97M-V_Gibbs_energy_at_1_bar_kJ_per_mol": {"298 K": 190, "500 K": 149, "700 K": 110}, "D3(BJ)_dispersion's_part_of_PBE0's_value_kJ_per_mol": 25.0}, "the_broken_bond_in_PBE0-D3(BJ)": {"ligand": "NHtBu", "distances_Å": {"Nb–N": 1.893}, "bond_order": 1.29, "relaxed_force_constant_N_per_m": 397, "ligand's_intrinsic_charge_e": -0.01, "ligand's_Bader_charge_e": -0.26, "electronic_energy_to_part_the_unrelaxed_fragments_kJ_per_mol": 400, "their_relaxation_afterwards_kJ_per_mol": {"the rest": -131, "the ligand": -7}}, "ceilings_on_the_rate": {"method": "A rough ceiling, as no path was searched: the equilibrium constant, times the rate at which the two products would rejoin if every collision of hard spheres 5 Å across did so, and at most kT/h. A barrier to rejoining, a change of spin or the need to line up makes the real rate lower, perhaps by powers of ten. It's the forward rate alone, in the high-pressure limit, so a small molecule at a reactor's pressure can be far slower, and a surface far faster. The rates aren't checked against measurements, and an error of 10 kJ/mol changes one 8-fold at 300 °C. The methods share their entropies, whose error can be tenfold too, and isn't in the spread.", "200 °C": {"log10_of_the_rate_per_s": {"ωB97M-V": -7.4, "PBE0-D3(BJ)": -7.9, "r²SCAN-D4": -8.4, "ωB97M(2)": -9.8, "CCSD(T)": -9.6}, "spread_across_methods_in_powers_of_ten": 2.4, "in_ωB97M-V": {"set_by": "the products' parting", "ΔH_kJ_per_mol": 246, "log10_of_the_prefactor_of_exp(−ΔH/RT)_per_s": 19.7}}, "300 °C": {"log10_of_the_rate_per_s": {"ωB97M-V": -2.6, "PBE0-D3(BJ)": -3.0, "r²SCAN-D4": -3.4, "ωB97M(2)": -4.6, "CCSD(T)": -4.4}, "spread_across_methods_in_powers_of_ten": 2.0, "in_ωB97M-V": {"set_by": "the products' parting", "ΔH_kJ_per_mol": 244, "log10_of_the_prefactor_of_exp(−ΔH/RT)_per_s": 19.7}}, "400 °C": {"log10_of_the_rate_per_s": {"ωB97M-V": 0.7, "PBE0-D3(BJ)": 0.4, "r²SCAN-D4": 0.0, "ωB97M(2)": -1.0, "CCSD(T)": -0.8}, "spread_across_methods_in_powers_of_ten": 1.7, "in_ωB97M-V": {"set_by": "the products' parting", "ΔH_kJ_per_mol": 243, "log10_of_the_prefactor_of_exp(−ΔH/RT)_per_s": 19.6}}}, "species": [{"species": "NbCl4(NHtBu)", "name": "(tert-butylamido)tetrachloroniobium", "formula": "C4H10Cl4NNb", "spin": "singlet", "starts_relaxed": {"by the learned potential": 32, "by DFT, until clearly higher": 2}, "in_PBE0-D3(BJ)": {"bonds_to_the_centre": [{"ligand": "Cl", "count": 2, "distances_Å": {"Nb–Cl": 2.299}, "bond_order": 0.96, "relaxed_force_constant_N_per_m": 208, "ligand's_intrinsic_charge_e": -0.31}, {"ligand": "Cl", "count": 2, "distances_Å": {"Nb–Cl": 2.342}, "bond_order": 0.86, "relaxed_force_constant_N_per_m": 172, "ligand's_intrinsic_charge_e": -0.36}, {"ligand": "NHtBu", "count": 1, "distances_Å": {"Nb–N": 1.893}, "bond_order": 1.29, "relaxed_force_constant_N_per_m": 397, "ligand's_intrinsic_charge_e": -0.01}], "angles_degrees": {"Cl–Nb–Cl": [87, 88, 89, 135, 169], "Cl–Nb–N": [95, 96, 111, 115]}, "centre's_charge_e": {"intrinsic": 1.35, "Bader": 2.46}, "dipole_moment_D": 4.97, "highest_filled_level_eV": -8.17, "orbital_gap_eV": 4.6, "zero_point_energy_kJ_per_mol": 376.0, "entropy_at_298_K_J_per_mol_K": 516, "strongest_harmonic_infrared_bands_[cm⁻¹,km/mol]": [[374, 129], [402, 72], [416, 129], [992, 67], [1223, 151]], "atoms_Å": "Nb 0.000 0.000 0.000; Cl -0.941 1.317 1.633; Cl 1.948 1.276 0.247; Cl -2.116 -0.908 -0.420; Cl 0.253 0.179 -2.279; C 1.449 -1.158 2.934; C 1.576 -2.107 1.753; C 3.023 -2.189 1.279; C 1.049 -3.485 2.133; N 0.754 -1.618 0.628; H 1.812 -0.160 2.685; H 0.411 -1.081 3.262; H 2.045 -1.536 3.765; H 3.117 -2.876 0.435; H 3.381 -1.208 0.968; H 3.658 -2.553 2.088; H 1.634 -3.892 2.959; H 0.005 -3.429 2.443; H 1.127 -4.181 1.294; H 0.545 -2.372 -0.027"}}, {"species": "NbCl4", "name": "niobium tetrachloride", "formula": "Cl4Nb", "spin": "doublet", "⟨S²⟩_in_ωB97M-V": 0.753, "starts_relaxed": {"by the learned potential": 16, "by DFT, until clearly higher": 5}, "in_PBE0-D3(BJ)": {"bonds_to_the_centre": [{"ligand": "Cl", "count": 4, "distances_Å": {"Nb–Cl": 2.266}, "bond_order": 1.05, "relaxed_force_constant_N_per_m": 267, "ligand's_intrinsic_charge_e": -0.29}], "angles_degrees": {"Cl–Nb–Cl": [106, 118]}, "centre's_charge_e": {"intrinsic": 1.18, "Bader": 2.12}, "centre's_intrinsic_spin_population": 0.91, "dipole_moment_D": 0.0, "highest_filled_level_eV": -6.36, "orbital_gap_eV": 2.58, "zero_point_energy_kJ_per_mol": 13.0, "entropy_at_298_K_J_per_mol_K": 378, "strongest_harmonic_infrared_bands_[cm⁻¹,km/mol]": [[109, 4], [415, 103], [442, 233]], "atoms_Å": "Nb 0.000 0.000 0.000; Cl 0.593 -2.025 -0.827; Cl -2.192 0.345 0.462; Cl 0.523 1.496 -1.620; Cl 1.076 0.185 1.986"}}, {"species": "NHtBu", "name": "tert-butylaminyl radical", "formula": "C4H10N", "smiles": "CC(C)(C)[NH]", "spin": "doublet", "⟨S²⟩_in_ωB97M-V": 0.754}], "run_times": ["search over shapes, conformers and spins, with the learned potential OrbMol-v2, 3 runs (5 to 20 atoms): 23 to 206 s each on 4 vCPUs (AMD EPYC).", "PBE0-D3(BJ) relaxations and vibrations, in the DFT code (20 atoms): 887 s on 8 vCPUs (AMD EPYC).", "single points in four functionals, with PBE0's charges and bond orders, in the DFT code (20 atoms): 321 s on 8 vCPUs (AMD EPYC).", "PBE0-D3(BJ) relaxations and vibrations, in the DFT code, 2 runs (5 to 15 atoms): 48 to 1,064 s each on 4 vCPUs (AMD EPYC).", "single points in four functionals, with PBE0's charges and bond orders, in the DFT code, 2 runs (5 to 15 atoms): 65 to 100 s each on 4 vCPUs (AMD EPYC).", "PBE0 single points without and with spin–orbit coupling, in the DFT code (20 atoms): 41 s on 8 vCPUs (AMD EPYC).", "CCSD(T) in a triple-zeta basis, and MP2 in a quadruple-zeta one, in the DFT code (20 atoms): 29 s on one H200.", "PBE0 single points without and with spin–orbit coupling, in the DFT code, 2 runs (5 to 15 atoms): 57 to 109 s each on 4 vCPUs (AMD EPYC).", "CCSD(T) in a triple-zeta basis, and MP2 in a quadruple-zeta one, in the DFT code (5 atoms): 465 s on 8 vCPUs (AMD EPYC).", "CCSD(T) in a triple-zeta basis, and MP2 in a quadruple-zeta one, in the DFT code (15 atoms): 133 s on 16 vCPUs (AMD EPYC).", "PBE0-D3(BJ) single points of the two unrelaxed fragments, in the DFT code (5 atoms): 17 s on 8 vCPUs (AMD EPYC)."]}